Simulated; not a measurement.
{"formula": "Rb3HS", "space_group": "P-1", "property": "band gap", "method": {"name": "HSE06, without phonons or spin–orbit coupling, but for the values that name the coupling", "program": "dft", "known_error": "In our tests on 150 semiconductors to which it gave 1 to 4 eV, HSE06 missed the measured gap by 0.3 eV on average, and was up to about 1 eV too narrow in ionic ones."}, "notes": ["HSE06's band edges were sought on its k-mesh, at points where the ground state's bands lie at or near their edges, and where its own levels pointed to a narrower gap. So a place that symmetry doesn't fix is usually taken from those bands, and is only rough.", "Coordinates of k are in the reciprocal axes of the conventional cell."], "values": {"band_gap_eV": 3.71, "gap_type": "indirect", "valence_top_at": "zone-boundary point k = (0.5, 0, −0.5)", "conduction_bottom_at": "near k = (0.02, −0.05, 0.25)", "least_direct_gap_eV": 3.83, "least_direct_gap_at": "near k = (0.04, −0.04, 0.23)", "band_gap_with_spin_orbit_eV": 3.71}, "structure": {"cell": {"a": 5.546, "b": 7.706, "c": 8.665, "alpha": 104.09, "beta": 106.63, "gamma": 98.62}, "sites": [["Rb", "2i", 0.0792, 0.2449, 0.4651], ["Rb", "2i", 0.317, 0.5401, 0.1931], ["Rb", "2i", 0.3613, 0.0204, 0.1547], ["H", "2i", 0.3935, 0.6565, 0.5809], ["S", "2i", 0.1692, 0.1959, 0.8356]], "relaxed_in": "r²SCAN+rVV10", "starting_structure": "a calculated one from the Alexandria database"}, "ground_state": {"method": "r²SCAN+rVV10", "program": "dft", "energy_above_hull_meV_per_atom": 60, "band_gap_eV": 3.04, "magnetic_order": "none"}, "notes_on_the_results": {"notes": ["Spin–orbit coupling doesn't change the gap in r²SCAN on this structure, and so is taken not to change HSE06's."]}, "run_times": {"this_property": ["HSE06 single point with band energies (10 atoms, 24 k-points, bands at 9 k-points): 27 s on 16 vCPUs (Intel Xeon).", "r²SCAN single point (10 atoms, 36 k-points): 8 s on 4 vCPUs (Intel Xeon).", "r²SCAN single point (10 atoms, 140 k-points): 8 s on 16 vCPUs (Intel Xeon).", "r²SCAN single point with band energies (10 atoms, 36 k-points, bands at 117 k-points): 9 s on 16 vCPUs (Intel Xeon).", "r²SCAN single point with band energies, 2 runs (10 atoms, 36 k-points): 13 s (bands at 15 k-points) and 16 s (bands at 38 k-points) on 4 vCPUs (Intel Xeon).", "r²SCAN+SOC single point with band energies (10 atoms, 36 k-points, with a search for the band edges over many further k-points): 18 s on 16 vCPUs (Intel Xeon).", "Together these used 19 vCPU-minutes.", "Of these, the runs added for a study of the band edges with spin–orbit coupling (methods run: r²SCAN, r²SCAN+SOC) used 12 vCPU-minutes.", "A calculation may also rest on runs that weren't added for it."]}}